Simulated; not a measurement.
{"material": "amorphous La₂O₃", "defect": "Sn in place of La", "method": "These results are calculated by density functional theory, in the hybrid HSE06 unless a key names another functional. The film is modelled by 6 periodic cells, with no surface, which were chosen from 9 for a low energy and a wide gap. First the learned potential PET-MAD-S 1.6 quenched them from the melt at about 400 K/ps, with springs to keep hot anions from pairing. r²SCAN then aged each by keeping whichever of over 100 local disturbances lowered it, and r²SCAN+rVV10 relaxed it to zero stress. Plain r²SCAN then relaxed its atoms once more. Each site is a random La atom of a cell. The film only relaxes about the defect, and isn't melted or annealed with it, so an impurity that was there during growth may be bonded otherwise. Our plane-wave PAW DFT code relaxed each charge at fixed volume and spin, first in r²SCAN (500 eV) from distorted starts and from the neighbouring charges' structures, and then in HSE06 (450 eV) from the best of those, at Γ. Spin–orbit coupling and zero-point motion are left out. Charged cells have Kumagai and Oba's correction, and vertical levels that of Gake et al., both in our own code, with the film's dielectric constants from perturbation theory in r²SCAN, at Γ in one to three of its cells.", "known_error": "In our tests, mostly on vacancies, H and main-group guests in oxides and nitrides, a site's thermodynamic level in HSE06 moved by 0.05 eV in VASP at the same structures (root mean square), by 0.2 in a cell four times as large, and by 0.2 with 60% more starts, which moved a mean of six sites by 0.1. Most hardly moved, and a few by 1 eV or more. Those starts moved HSE06's vertical levels by 0.4 eV, and formation energies in both HSE06 and r²SCAN by 0.2, apart from two sites in Si₃N₄. Where we compared them, HSE06's gaps of such cells lay from about 1.5 eV under measured ones (SiO₂ and AlN) to about 1 over (Nb₂O₅), so whether a level near an edge is in a real film's gap isn't settled.", "check_against_measurements": "In HSE06, eleven vertical levels in amorphous oxides were 0.9 eV from measured absorption, photoemission and detrapping energies (root mean square), which misses our bar of 0.6, though an absorption also has the attraction that these leave out. The error in a change was 1.2 eV, against 2.1 for predicting none. HSE06's thermodynamic levels in two silicate glasses failed against redox potentials in melts: under 80% of pairs were in order, and changes were worse than predicting none. A melt compensates each charge and these cells don't, and the errors follow the defect's charge, by about 1 eV for each unit.", "definitions": "A level is the Fermi level at which two relaxed charges are equal in energy, whatever barrier lies between them. A vertical level keeps the atoms of its first charge, and has no attraction between electron and hole. Each method's edges are its own highest filled and lowest empty levels of the same cell with nothing added. They can be tail states, and they and the film's own traps can lie on the miscoordinated atoms that a fast quench leaves. U is the level at which a charge gains an electron less that at which it loses one. It is given only at sites where every carrier is on or beside the defect, and the spin on the Sn changes in both steps with no bond between anions made or broken, so its mean needn't be the difference of the mean levels. A carrier counts as spread if under about half of it lies in a sphere of 15 atoms' volume. So small a cell can't hold a shallow, hydrogen-like state. A state with no unpaired electron is spin-restricted. Each method has its own state of each charge, which is the lowest that it found, except that one with a spread carrier has to be 0.7 eV lower to count, and one with a carrier trapped elsewhere 0.5 eV. Charges that weren't tried can be lower, as the film itself can trap further carriers. A bond is any contact within 0.45 Å of the covalent radii's sum that no third atom bridges at over 80°. Formation energies have the Fermi level at the method's own valence edge, and exchange atoms with grey Sn and double hcp La. They leave out what the glass itself gained, where undoing the defect shows a gain. If the Sn held all the change, its formal valence would be the charge plus 3.", "charges_tried": ["+1", "0", "−1"], "sites": 6, "levels": [{"charges": "+1/0", "above_valence_edge_in_hse06_ev": {"mean": 3.53, "standard_deviation": 0.37, "sites": 6}, "below_conduction_edge_in_hse06_ev": {"mean": 1.23, "standard_deviation": 0.45, "sites": 6}, "above_valence_edge_by_site_in_hse06_ev": [3.31, 3.49, 3.93, 2.99, 3.95, 3.52], "above_valence_edge_in_r2scan_ev": {"mean": 2.76, "standard_deviation": 0.36, "sites": 6}}, {"charges": "0/−1", "above_valence_edge_in_hse06_ev": {"mean": 2.15, "standard_deviation": 0.29, "sites": 6}, "below_conduction_edge_in_hse06_ev": {"mean": 2.61, "standard_deviation": 0.33, "sites": 6}, "above_valence_edge_by_site_in_hse06_ev": [2.06, 1.98, 2.55, 2.05, 2.44, 1.8], "above_valence_edge_in_r2scan_ev": {"mean": 1.44, "standard_deviation": 0.32, "sites": 6}}, {"charges": "+1/−1", "above_valence_edge_in_hse06_ev": {"mean": 2.84, "standard_deviation": 0.3, "sites": 6}, "below_conduction_edge_in_hse06_ev": {"mean": 1.92, "standard_deviation": 0.37, "sites": 6}, "above_valence_edge_by_site_in_hse06_ev": [2.68, 2.74, 3.24, 2.52, 3.19, 2.66], "above_valence_edge_in_r2scan_ev": {"mean": 2.1, "standard_deviation": 0.3, "sites": 6}}], "vertical_levels": [{"from_charge": "+1", "to_charge": "0", "above_valence_edge_in_hse06_ev": {"mean": 4.45, "sites": 1}, "below_conduction_edge_in_hse06_ev": {"mean": 0.36, "sites": 1}, "above_valence_edge_by_site_in_hse06_ev": [null, null, null, 4.45, null, null], "notes_on_hse06": ["At 5 of the 6 sites there is no value, as a carrier lay away from the defect, the orbital nearest the gap wasn't the defect's, the changed state wasn't found on it, or a calculation failed. The mean leaves such sites out."]}, {"from_charge": "0", "to_charge": "+1", "above_valence_edge_in_hse06_ev": {"mean": 1.45, "standard_deviation": 0.35, "sites": 6}, "below_conduction_edge_in_hse06_ev": {"mean": 3.31, "standard_deviation": 0.37, "sites": 6}, "above_valence_edge_by_site_in_hse06_ev": [1.16, 1.73, 1.62, 1.39, 1.86, 0.94]}, {"from_charge": "0", "to_charge": "−1", "above_valence_edge_in_hse06_ev": {"mean": 3.81, "standard_deviation": 0.23, "sites": 6}, "below_conduction_edge_in_hse06_ev": {"mean": 0.94, "standard_deviation": 0.25, "sites": 6}, "above_valence_edge_by_site_in_hse06_ev": [3.66, 4.0, 3.94, 3.82, 4.03, 3.43]}, {"from_charge": "−1", "to_charge": "0", "above_valence_edge_in_hse06_ev": {"mean": 0.62, "standard_deviation": 0.36, "sites": 6}, "below_conduction_edge_in_hse06_ev": {"mean": 4.14, "standard_deviation": 0.42, "sites": 6}, "above_valence_edge_by_site_in_hse06_ev": [0.33, 0.41, 1.22, 0.6, 0.85, 0.29]}], "u_by_charge_in_hse06_ev": {"0": {"mean": -1.38, "standard_deviation": 0.27, "sites": 6}}, "states_in_hse06": [{"charge": "+1", "sites_where_it_is_the_lowest_of_the_charges_tried_somewhere_in_the_gap": 6, "sites_by_unpaired_electrons": {"0": 6}, "bonds_of_the_added_Sn": {"O": {"mean_number": 5.3, "mean_length_angstrom": 2.08}}, "formation_energy_in_r2scan_ev": {"mean": 2.93, "standard_deviation": 0.35, "sites": 6}}, {"charge": "0", "sites_by_where_its_carriers_lie": {"on or beside the defect": 6}, "sites_where_it_is_the_lowest_of_the_charges_tried_somewhere_in_the_gap": 0, "sites_by_unpaired_electrons": {"1": 6}, "sites_by_element_with_most_spin": {"Sn": 6}, "spin_on_the_added_Sn_where_the_state_has_unpaired_electrons": {"mean": 0.39, "standard_deviation": 0.03, "sites": 6}, "bonds_of_the_added_Sn": {"O": {"mean_number": 4.3, "mean_length_angstrom": 2.12}, "La": {"mean_number": 0.2, "mean_length_angstrom": 3.5}}, "formation_energy_in_r2scan_ev": {"mean": 5.7, "standard_deviation": 0.59, "sites": 6}}, {"charge": "−1", "sites_by_where_its_carriers_lie": {"on or beside the defect": 6}, "sites_where_it_is_the_lowest_of_the_charges_tried_somewhere_in_the_gap": 6, "sites_by_unpaired_electrons": {"0": 6}, "bonds_of_the_added_Sn": {"O": {"mean_number": 3.0, "mean_length_angstrom": 2.09}, "La": {"mean_number": 0.3, "mean_length_angstrom": 3.38}}, "formation_energy_in_r2scan_ev": {"mean": 7.14, "standard_deviation": 0.85, "sites": 6}}], "film": {"cells": 6, "atoms_in_a_cell": {"La": 42, "O": 63}, "atoms_of_all_its_cells_by_number_of_bonds_in_r2scan": {"La": {"5": 21, "6": 139, "7": 86, "8": 6}, "O": {"3": 15, "4": 277, "5": 82, "6": 4}}, "density_in_r2scan_rvv10_g_per_cm3": 6.2, "static_dielectric_constant_in_r2scan": 27.33, "electronic_dielectric_constant_in_r2scan": 4.31, "gap_in_hse06_ev": 4.76, "gap_in_r2scan_ev": 3.74, "cells_found_to_trap_one_hole_stably_with_nothing_added_in_hse06": "6 of 6", "level_of_that_hole_above_valence_edge_in_hse06_ev": {"mean": 0.87, "standard_deviation": 0.08, "sites": 6}, "cells_found_to_trap_one_electron_stably_with_nothing_added_in_hse06": "6 of 6", "level_of_that_electron_above_valence_edge_in_hse06_ev": {"mean": 4.09, "standard_deviation": 0.18, "sites": 6}}, "run_times": ["a batch of r²SCAN relaxations in our DFT code, 133 runs (105 atoms): 15 to 775 s each on 16 vCPUs (AMD EPYC, Intel Xeon).", "a batch of HSE06 relaxations in our DFT code, 36 runs (105 atoms): 46 to 533 s each on 16 vCPUs (AMD EPYC).", "a batch of HSE06 single points in our DFT code, 6 runs (105 atoms): 180 to 305 s each on 16 vCPUs (AMD EPYC)."]}